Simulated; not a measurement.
{"material": "amorphous SiO₂/largely crystalline HfO₂ with an oxide layer of 75% Zr and 25% Dy", "family": "dipole layers between amorphous silica and largely crystalline hafnia", "design": {"dopant": "Dy", "codopant": "Zr", "share": 75}, "added_cations_1e14_per_cm2": {"Dy": 1.81, "Zr": 5.44}, "method": "Learned potentials made this structure. NEP89 quenched the two films, and PET-MAD relaxed them, and then, with every mass set to 25 u, melted the middle of the stack at 5000 K, held it at 3200 K for 4.5 ps, cooled it to 1400 K in 9 ps and then to 100 K, and relaxed it. r²SCAN in our DFT code at 500 eV (PAW, Γ point, dipole correction) then relaxed it for up to 12 steps, towards 0.12 eV/Å. Atoms tagged 0 stayed where the potentials put them, and those tagged 2 moved as one body. The undoped stacks' and crystalline oxides' values were calculated beforehand in our DFT code, with the same PAW files. A threshold shift is the vacuum step of a blank, which is the same stack with a layer of HfO₂, less this stack's. The learned potential is poor for open 4f shells, so it melted Y in place of Dy, and only the DFT relaxation tells the two apart. There Dy is trivalent, with its 4f electrons held in the core, so their levels are left out of the gap.", "check_against_measurements": "This method missed its check: for six elements, differences between mean shifts were 0.32 V off, where 0.25 was allowed and predicting no change gives 0.44. That supports a large change's direction, and not its size. The other quantities are unchecked. Measured with Dy alone, in other stacks: about −0.25 V from a 1 nm cap, of which an unknown share reached the interface (Van Elshocht et al., Journal of Vacuum Science and Technology B 27, 209, 2009). No measured shift was compared for Zr.", "limits": "There is no silicon channel, gate metal or fixed charge, and the layer was put at the interface by hand. The potentials have no explicit long-range electrostatics. PET-MAD's energies favour large dipoles more than r²SCAN's do, so it probably exaggerates differences between layers. The slab's free faces can set its gap. The melt's height is fixed by an assumed volume for each oxide, which the added thickness mostly repeats.", "note": "This is one small glass. Its step scatters from glass to glass by 0.6 to 1.2 V, depending on the layer, so only the mean of many is a prediction. A state's shares are as our DFT code divides it among the atoms, and another division would give other shares.", "caution": "Some of these results are doubtful; see the notes after them.", "zero_of_the_shifts": "The blank only adds HfO₂ to HfO₂, which should shift nothing, yet its vacuum step lies 0.26 ± 0.05 V from that of the stack with no layer, for an unknown cause. So the zero of these shifts is unsure by about that much, and those from the blank were mostly more negative than the measured ones. This layer's mean shift is negative from the blank and positive from the stack with no layer, so the calculation doesn't show which way it moves a threshold.", "threshold_shift_of_all_cells_V": {"mean": -0.199, "standard_error": 0.063, "cells": 128, "mean_from_the_stack_with_no_layer": 0.065}, "r2SCAN": {"vacuum_step_hafnia_less_silica_eV": -0.97, "slab_gap_eV": 4.183, "highest_filled_state_shares": {"O": 0.95, "Si": 0.0, "Hf": 0.05, "Zr": 0.0, "Dy": 0.0}, "lowest_empty_state_shares": {"O": 0.44, "Si": 0.01, "Hf": 0.24, "Zr": 0.28, "Dy": 0.02}, "threshold_shift_V": -0.555, "largest_force_left_eV_per_angstrom": 0.133, "dopants": {"Dy": {"effective_coordination_number": 4.91, "oxygen_bond_angstrom": 2.208, "share_of_its_oxygens_on_Si": 0.5, "share_of_its_oxygens_on_Hf": 0.5}, "Zr": {"effective_coordination_number": 5.22, "oxygen_bond_angstrom": 2.078, "share_of_its_oxygens_on_Si": 0.48, "share_of_its_oxygens_on_Hf": 0.55}}, "Si_O_Si_bridges": 41, "oxygens_on_one_Si": 14, "O_O_bonds": 0}, "structure_from_the_learned_potentials": {"cell_angstrom": [10.5, 10.5, 29.0], "elements": "O Si Si O O O Si O O O O Si O Si Si O Si Si O O O Si Si O O O O O O O O O Si O O O Si Si O O O Si O O O O Si O Si O Si O O O O Si O O Si Si O O Si Si O O Si O Si O O O Hf O O Hf O O Hf O O O Hf Hf Hf O O Hf O O Hf O O Hf O O O Hf O O O O O O Hf Hf O O O O O O O O O O O Hf Hf O O O O O O Hf Hf O O Hf O O Hf Hf Hf O O O O Hf O Hf Hf Hf O O O Zr Zr O O O Zr O O O Zr Zr O O O Dy Dy O O Zr O", "tags": "11011110011110101111101110110111100101000000001100000110011111001001000012212211222112212211122211111112211121121222122111212212221122222111122111111111111111111111111", "positions_angstrom": [[0.797, 1.978, 11.915], [1.605, 7.994, 9.318], [0.545, 3.571, 8.702], [8.5, 8.175, 12.67], [10.472, 4.609, 9.818], [4.664, 1.872, 16.206], [2.393, 3.105, 14.532], [4.433, 6.752, 5.116], [5.133, 9.379, 5.611], [9.401, 9.829, 10.604], [4.877, 5.511, 9.351], [9.912, 6.002, 10.436], [7.759, 0.269, 12.501], [8.955, 9.348, 6.752], [7.626, 1.751, 13.146], [5.259, 4.156, 5.171], [3.728, 4.709, 12.441], [8.903, 9.651, 12.136], [10.277, 9.986, 12.988], [2.904, 3.693, 11.424], [5.567, 4.105, 15.8], [8.358, 6.497, 8.006], [3.364, 9.925, 11.082], [2.365, 3.17, 16.16], [3.606, 3.925, 13.893], [4.256, 7.725, 7.553], [8.608, 6.506, 9.595], [6.375, 1.972, 14.132], [6.817, 6.023, 7.929], [9.014, 2.246, 13.854], [5.735, 7.19, 13.628], [7.205, 9.899, 9.374], [5.76, 0.132, 9.342], [9.848, 2.943, 7.728], [9.446, 10.3, 7.966], [4.715, 9.762, 10.177], [4.066, 5.213, 5.549], [2.076, 2.324, 10.996], [5.896, 3.523, 7.582], [5.955, 1.586, 5.656], [10.474, 4.151, 5.439], [6.244, 3.152, 6.036], [1.408, 8.662, 7.789], [2.59, 8.597, 5.548], [10.284, 9.016, 5.826], [8.441, 7.936, 7.326], [6.033, 2.53, 15.615], [1.5, 2.523, 9.464], [6.064, 0.06, 6.27], [7.864, 3.404, 5.849], [1.165, 8.214, 6.256], [2.559, 4.74, 5.102], [1.379, 4.453, 7.605], [8.483, 1.67, 9.703], [3.05, 1.023, 11.064], [1.242, 4.994, 6.053], [0.971, 6.608, 6.085], [2.58, 6.696, 9.192], [7.226, 2.513, 10.315], [8.68, 0.081, 9.375], [5.905, 1.626, 10.001], [7.081, 4.036, 9.764], [9.262, 3.897, 6.514], [3.867, 6.323, 8.342], [2.187, 9.154, 10.26], [5.434, 0.229, 7.77], [4.122, 8.143, 5.955], [0.395, 7.278, 10.159], [6.134, 4.733, 8.643], [9.126, 5.378, 7.155], [7.634, 10.082, 6.113], [3.843, 5.244, 7.148], [5.742, 5.279, 19.464], [5.596, 7.683, 22.082], [5.595, 10.406, 21.888], [3.697, 7.638, 17.54], [9.096, 7.682, 22.08], [7.348, 5.196, 23.843], [9.792, 10.147, 16.886], [1.874, 6.632, 17.943], [9.098, 10.406, 21.889], [0.345, 2.756, 23.893], [9.096, 3.904, 23.47], [9.111, 5.23, 19.82], [9.281, 0.117, 19.792], [3.845, 5.197, 23.843], [9.094, 2.432, 22.08], [0.622, 2.821, 17.914], [3.845, 8.005, 23.895], [7.346, 2.755, 23.898], [0.152, 6.302, 16.869], [0.367, 6.371, 20.312], [8.913, 9.851, 15.205], [9.097, 9.153, 23.472], [0.346, 8.005, 23.894], [0.347, 10.447, 23.845], [7.291, 2.312, 16.593], [1.986, 0.068, 19.681], [5.277, 3.328, 18.849], [3.605, 9.257, 12.535], [10.479, 4.294, 16.757], [3.87, 6.204, 20.276], [9.207, 6.483, 18.185], [0.345, 5.197, 23.843], [2.097, 3.903, 23.47], [5.131, 9.991, 19.704], [2.05, 1.233, 18.076], [0.586, 0.862, 15.866], [7.346, 10.446, 23.845], [5.74, 0.612, 18.333], [7.571, 3.952, 19.55], [9.098, 5.156, 21.885], [7.466, 1.015, 20.242], [2.097, 10.405, 21.888], [5.597, 5.157, 21.887], [5.597, 2.432, 22.082], [7.38, 7.601, 16.065], [5.597, 3.903, 23.47], [7.346, 6.568, 22.369], [4.204, 5.561, 17.974], [0.388, 1.239, 20.333], [7.33, 6.528, 20.146], [2.097, 2.431, 22.08], [7.451, 2.777, 11.896], [3.846, 2.756, 23.896], [3.846, 1.316, 22.371], [6.167, 6.104, 15.541], [7.347, 8.004, 23.897], [2.095, 5.156, 21.887], [2.096, 9.152, 23.471], [0.049, 3.93, 19.464], [5.538, 8.181, 18.529], [0.345, 6.567, 22.369], [5.597, 9.153, 23.472], [0.345, 1.317, 22.37], [2.096, 7.683, 22.078], [3.846, 10.447, 23.846], [8.307, 9.472, 18.346], [3.815, 0.892, 20.295], [2.067, 5.442, 19.715], [0.044, 8.328, 16.445], [7.345, 1.317, 22.371], [3.846, 6.568, 22.369], [7.452, 7.633, 18.008], [4.264, 6.752, 15.682], [5.302, 4.953, 12.07], [3.32, 9.161, 19.02], [9.969, 8.281, 14.404], [7.024, 2.178, 18.575], [9.991, 6.289, 14.937], [2.384, 3.755, 18.695], [6.602, 5.782, 17.653], [3.354, 7.787, 13.921], [1.443, 8.12, 14.108], [3.306, 8.977, 16.092], [3.078, 6.167, 12.748], [0.367, 1.297, 13.749], [6.836, 6.193, 12.458], [2.458, 1.504, 14.148], [0.337, 9.629, 18.884], [9.386, 1.47, 18.171], [9.557, 4.534, 13.783], [2.875, 0.565, 16.154], [0.906, 3.487, 14.059], [7.44, 5.253, 14.06], [3.974, 3.697, 17.344], [9.317, 5.665, 11.912]]}, "structure_after_r2SCAN": {"cell_angstrom": [10.5, 10.5, 29.0], "elements": "O Si Si O O O Si O O O O Si O Si Si O Si Si O O O Si Si O O O O O O O O O Si O O O Si Si O O O Si O O O O Si O Si O Si O O O O Si O O Si Si O O Si Si O O Si O Si O O O Hf O O Hf O O Hf O O O Hf Hf Hf O O Hf O O Hf O O Hf O O O Hf O O O O O O Hf Hf O O O O O O O O O O O Hf Hf O O O O O O Hf Hf O O Hf O O Hf Hf Hf O O O O Hf O Hf Hf Hf O O O Zr Zr O O O Zr O O O Zr Zr O O O Dy Dy O O Zr O", "tags": "11011110011110101111101110110111100101000000001100000110011111001001000012212211222112212211122211111112211121121222122111212212221122222111122111111111111111111111111", "positions_angstrom": [[0.833, 2.044, 11.962], [1.627, 8.003, 9.312], [0.545, 3.571, 8.702], [9.016, 8.33, 12.722], [10.485, 4.622, 9.808], [5.05, 1.858, 16.244], [2.707, 3.066, 14.469], [4.433, 6.752, 5.116], [5.133, 9.379, 5.611], [9.594, 9.877, 10.507], [4.876, 5.506, 9.346], [9.939, 6.018, 10.412], [8.259, 0.397, 12.536], [8.955, 9.348, 6.752], [7.937, 1.858, 13.156], [5.259, 4.156, 5.171], [3.912, 4.605, 12.321], [9.376, 9.767, 12.095], [10.865, 10.031, 12.758], [2.964, 3.686, 11.33], [5.756, 4.152, 15.801], [8.358, 6.497, 8.006], [3.421, 9.928, 11.062], [2.785, 3.286, 16.067], [3.928, 3.764, 13.726], [4.256, 7.725, 7.553], [8.616, 6.506, 9.595], [6.677, 1.979, 14.155], [6.817, 6.023, 7.929], [9.274, 2.428, 13.886], [6.075, 7.008, 13.447], [7.259, 9.933, 9.41], [5.812, 0.162, 9.338], [9.848, 2.943, 7.728], [9.446, 10.3, 7.966], [4.754, 9.788, 10.135], [4.066, 5.213, 5.549], [2.081, 2.317, 10.992], [5.896, 3.523, 7.582], [5.955, 1.586, 5.656], [10.474, 4.151, 5.439], [6.244, 3.152, 6.036], [1.408, 8.662, 7.789], [2.59, 8.597, 5.548], [10.284, 9.016, 5.826], [8.441, 7.936, 7.326], [6.344, 2.621, 15.618], [1.48, 2.508, 9.463], [6.064, 0.06, 6.27], [7.864, 3.404, 5.849], [1.165, 8.214, 6.256], [2.559, 4.74, 5.102], [1.379, 4.453, 7.605], [8.542, 1.7, 9.688], [3.055, 1.012, 11.061], [1.242, 4.994, 6.053], [0.971, 6.608, 6.085], [2.572, 6.684, 9.177], [7.298, 2.537, 10.319], [8.732, 0.112, 9.375], [5.974, 1.649, 10.017], [7.13, 4.056, 9.743], [9.262, 3.897, 6.514], [3.867, 6.323, 8.342], [2.248, 9.128, 10.262], [5.434, 0.229, 7.77], [4.122, 8.143, 5.955], [0.41, 7.293, 10.15], [6.134, 4.733, 8.643], [9.126, 5.378, 7.155], [7.634, 10.082, 6.113], [3.843, 5.244, 7.148], [6.209, 5.337, 19.423], [6.171, 7.762, 22.001], [6.17, 10.485, 21.808], [4.201, 7.757, 17.418], [9.671, 7.761, 22.0], [7.923, 5.275, 23.763], [10.204, 10.282, 16.87], [2.327, 6.887, 17.798], [9.673, 10.484, 21.808], [0.92, 2.834, 23.813], [9.671, 3.982, 23.39], [9.594, 5.277, 19.732], [9.798, 0.202, 19.723], [4.42, 5.276, 23.763], [9.669, 2.51, 22.0], [1.008, 2.899, 17.633], [4.42, 8.084, 23.815], [7.92, 2.834, 23.818], [0.607, 6.416, 16.724], [0.911, 6.342, 20.184], [9.751, 10.302, 14.926], [9.672, 9.231, 23.391], [0.921, 8.083, 23.814], [0.922, 10.526, 23.765], [7.657, 2.556, 16.547], [2.588, 0.323, 19.568], [5.716, 3.375, 18.84], [3.791, 9.245, 12.48], [10.924, 4.423, 16.519], [4.48, 6.449, 20.231], [9.663, 6.469, 18.04], [0.92, 5.276, 23.763], [2.672, 3.981, 23.389], [5.697, 10.072, 19.596], [2.818, 1.612, 18.066], [0.983, 1.227, 16.154], [7.921, 10.524, 23.765], [6.381, 0.69, 18.274], [7.928, 4.082, 19.593], [9.673, 5.235, 21.805], [8.038, 1.114, 20.196], [2.672, 10.484, 21.808], [6.172, 5.236, 21.807], [6.172, 2.51, 22.002], [7.762, 7.655, 15.965], [6.172, 3.982, 23.39], [7.92, 6.646, 22.289], [4.496, 5.569, 18.036], [0.915, 1.302, 20.249], [7.836, 6.63, 20.027], [2.672, 2.51, 22.0], [7.611, 2.831, 11.884], [4.421, 2.834, 23.816], [4.421, 1.395, 22.291], [6.576, 6.093, 15.475], [7.922, 8.083, 23.817], [2.67, 5.235, 21.806], [2.671, 9.231, 23.39], [0.059, 3.752, 19.137], [6.033, 8.292, 18.422], [0.92, 6.646, 22.288], [6.172, 9.232, 23.391], [0.92, 1.395, 22.29], [2.67, 7.762, 21.998], [4.421, 10.525, 23.766], [8.872, 9.426, 18.366], [4.418, 0.999, 20.219], [2.716, 5.723, 19.552], [0.255, 8.421, 16.355], [7.92, 1.396, 22.291], [4.42, 6.646, 22.289], [7.928, 7.652, 17.912], [4.712, 6.789, 15.635], [5.484, 4.73, 11.895], [3.831, 9.382, 18.806], [10.454, 8.394, 14.269], [7.585, 2.323, 18.546], [10.317, 6.42, 14.838], [2.567, 4.006, 18.627], [6.964, 5.839, 17.568], [3.796, 7.739, 13.832], [1.892, 8.011, 14.154], [3.784, 9.035, 15.946], [3.39, 6.098, 12.697], [0.543, 1.299, 13.86], [7.064, 5.809, 12.338], [2.669, 1.436, 14.182], [0.96, 9.974, 18.549], [9.658, 1.498, 18.09], [9.927, 4.613, 13.806], [3.289, 0.596, 16.156], [1.232, 3.486, 14.02], [7.716, 5.056, 14.039], [4.281, 3.612, 17.456], [9.358, 5.664, 11.892]]}, "notes_on_the_results": {"known_limit": "Where our DFT code holds a lanthanide's 4f shell in the core, it uses pslibrary's PAW files with an added f projector. That projector was set by agreement with VASP, so a repeat in VASP isn't wholly independent. "}, "run_times": ["melt and quench of 2 cells with the learned potential PET-MAD, 64 runs (167 atoms): 2,020 to 5,222 s each on 4 vCPUs (AMD EPYC, Intel Xeon).", "r²SCAN relaxation in our DFT code, 128 runs (167 atoms): 122 to 805 s each on 16 vCPUs (AMD EPYC, Intel Xeon).", "HSE06 single point in our DFT code, 4 runs (167 atoms): 458 to 646 s each on 16 vCPUs (AMD EPYC)."]}